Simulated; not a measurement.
{"formula": "SrHfS3", "space_group": "R3c", "property": "effective masses", "method": {"name": "r²SCAN without spin–orbit coupling or phonons, as the bare bands' conductivity masses, averaged over each edge's carriers at 300 K", "program": "The DFT code and BoltzTraP2 26.3.1", "known_error": "In our tests against HSE06 with spin–orbit coupling, r²SCAN's mean masses were 8% off for the electrons of 12 semiconductors and 13% off for the holes of nine, which were mostly too light."}, "notes": ["A carrier's mass is the harmonic mean over directions.", "The distance to the next band is the least at one k-point, among the states within 0.1 eV of the edge.", "The remaining notes are on the crystal's structure and ground state.", "The gap in r²SCAN is typically 20 to 30% too narrow, by our tests.", "With spin–orbit coupling a gap in r²SCAN is usually too narrow, so it needn't be nearer the real one than the gap without."], "caution": "The crystal's structure or ground state is in some doubt; see the notes after the results.", "values": {"electron_mass_mₑ": 0.52, "electron_masses_by_direction_mₑ": {"in the ab plane": 0.56, "along c": 0.46}, "electron_density_of_states_mass_mₑ": 2.3, "effective_density_of_conduction_states_at_300_K_per_cm3": 8.6e+19, "conduction_bottom_at": "Γ", "distance_to_the_next_conduction_band_eV": 0.0, "hole_mass_mₑ": 0.52, "hole_masses_by_direction_mₑ": {"in the ab plane": 0.9, "along c": 0.29}, "hole_density_of_states_mass_mₑ": 0.54, "effective_density_of_valence_states_at_300_K_per_cm3": 1e+19, "valence_top_at": "Γ", "distance_to_the_next_valence_band_eV": 0.22}, "structure": {"cell": {"a": 6.983, "c": 16.943}, "sites": [["Sr", "6a", 0, 0, 0], ["Hf", "6a", 0, 0, 0.2325], ["S", "18b", 0.0887, 0.3384, 0.3103]], "relaxed_in": "r²SCAN", "starting_structure": "a calculated one from the Alexandria database"}, "ground_state": {"method": "r²SCAN", "program": "dft", "energy_above_hull_meV_per_atom": 51, "magnetic_order": "none"}, "notes_on_the_results": {"notes": ["Two bands meet at the conduction bottom, to within 5 meV.", "The remaining notes are on the crystal's structure and ground state.", "The crystal lies 51 meV per atom above another structure of this formula, one from OQMD in space group Pnma."]}, "run_times": {"this_property": ["r²SCAN single point with band energies, 2 runs (10 atoms, 50 k-points): 7 s (bands at 1 k-point) and 18 s (bands at 32 k-points) on 4 vCPUs (AMD EPYC).", "r²SCAN single point with band energies, 5 runs (10 atoms, 50 k-points): from 18 s (bands at 251 k-points) to 25 s (bands at 264 k-points) on 16 vCPUs (AMD EPYC), summing to 1.8 min.", "BoltzTraP2, band interpolation and Boltzmann transport (10 atoms, 8 bands, 695 irreducible k-points): 20 s on 4 vCPUs (Intel Xeon).", "Together these used 32 vCPU-minutes."]}}